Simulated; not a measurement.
{"formula": "Ba2CeSbO6", "space_group": "C2/m", "property": "orbital make-up of the electronic states", "method": {"name": "r²SCAN+U (U = 1 eV on Ce), with Löwdin's projections of the states", "program": "dft", "known_error": "We haven't tested it with a U on an f shell, and without a U another choice of orbitals often changes a share by 10 to 60% of itself, and typically moves a centre by 0.1 eV, or by 0.3 for an early metal's d and 0.7 for a metal's p."}, "notes": ["The DFT code projects the states on free atoms' orbitals, made orthogonal by Löwdin's method, and our own script averages over energy, so counts and shares are approximate.", "A shell's centre is the mean energy of the middle 80% of its filled states, over all its element's atoms, and its marks are the means around their 10% and 90% points. Its count includes its share of the bonds, so a formally empty shell has one too.", "What a shell has below the lowest energy that is counted, as in the 2s bands of N, O and F, is left out, so its count can be short.", "Energies are from the valence-band top, and states are counted down to −12 eV, or −17 for Ba 5p and Sb 5s. A shell may have gaps between its marks, so its centre is a mean and needn't be a level. Weight in a distant band can pull a mark far out, and the centre too.", "The U lowers the filled states of the shell that it acts on and raises the empty ones, so these figures depend on its size.", "The shares of the highest filled and the lowest empty state are means over any states that are degenerate with them. Those within 0.3 eV can differ, since a flatter band nearby can outweigh that state.", "The rest of the states lies in shells that aren't named, such as most elements' outer s, or in no orbital, as between the atoms. Most metals' empty p shells aren't projected on, so their neighbours' counts and shares take in part of that weight.", "The empty d shell of Ba is projected on for the shares, and not for the counts.", "The d shells of Ba and Ce are wide enough to take in part of the neighbours' states, so their weight in the filled states can be too high.", "These states are calculated without spin–orbit coupling, which would split Ba 5p, Ce 4f and Sb 5p.", "The remaining notes are on the crystal's structure and ground state.", "In our tests on UO₂, CeO₂ and CeF₃, the gap in r²SCAN+U was about 1 to 3 eV too narrow (against the measured gaps in Chen and Kaltsoyannis, J. Phys. Chem. C 126, 11426, 2022; Lukens et al., Chemical Science, 2023; and Itoh et al., Journal of Luminescence, 2009).", "r²SCAN+U can choose the wrong magnetic order, or give one to a crystal that really has none."], "caution": "The crystal's structure or ground state is in some doubt; see the notes after the results.", "values": {"filled_shells": {"Ba 5p": {"electrons_per_atom": 5.9, "centre_eV": -13.77, "lower_mark_eV": -13.9, "upper_mark_eV": -13.4}, "Ce 5d": {"electrons_per_atom": 1.3, "centre_eV": -5.16, "lower_mark_eV": -7.4, "upper_mark_eV": -4.0}, "Ce 4f": {"electrons_per_atom": 1.3, "centre_eV": -0.55, "lower_mark_eV": -4.2, "upper_mark_eV": 0.0}, "Sb 5s": {"electrons_per_atom": 0.7, "centre_eV": -9.91, "lower_mark_eV": -10.5, "upper_mark_eV": -9.6}, "Sb 5p": {"electrons_per_atom": 1.1, "centre_eV": -6.76, "lower_mark_eV": -7.2, "upper_mark_eV": -6.1}, "O 2p": {"electrons_per_atom": 5.0, "centre_eV": -4.52, "lower_mark_eV": -6.8, "upper_mark_eV": -3.4}}, "shares_within_0.3_eV_of_the_valence_band_top_percent": {"Ce 4f": 99, "Ba 5d": 1}, "shares_within_0.3_eV_of_the_conduction_band_bottom_percent": {"Ce 4f": 52, "Sb 5s": 18, "O 2p": 12, "Ce 5d": 6, "Ba 5d": 3, "the rest": 9}, "shares_of_the_highest_filled_state_percent": {"Ce 4f": 99, "the rest": 1}, "shares_of_the_lowest_empty_state_percent": {"Sb 5s": 36, "Ce 5d": 27, "O 2p": 21, "Ba 5d": 4, "the rest": 12}, "other_spins_edge_below_the_valence_band_top_eV": 3.11, "other_spins_edge_above_the_conduction_band_bottom_eV": 0.03, "top_and_bottom_have_opposite_spins": false}, "structure": {"cell": {"a": 10.518, "b": 6.073, "c": 6.116, "beta": 125.3}, "sites": [["Ba", "4i", 0.2487, 0, 0.746], ["Ce", "2a", 0, 0, 0], ["Sb", "2d", 0, 0.5, 0.5], ["O", "4i", 0.2704, 0, 0.2189], ["O", "8j", 0.0271, 0.2681, 0.2985]], "relaxed_in": "r²SCAN+U (U = 1 eV on Ce)", "starting_structure": "a calculated one from the Open Quantum Materials Database"}, "ground_state": {"method": "r²SCAN+U", "program": "dft", "energy_above_hull_meV_per_atom": 0, "magnetic_order": "ferromagnetic", "kind_of_order_is_decided_in_this_method": false}, "notes_on_the_results": {"notes": ["The highest energy at which Ba 5p holds most of the states is −13.60 eV, and the next band begins 3.20 eV above that.", "The remaining notes are on the crystal's structure and ground state.", "The magnetic order is undecided, since the lowest states are too close to rank with confidence.", "The electrons with a U may settle in several states, and this is the lowest that a search found in this cell."]}, "run_times": {"this_property": ["r²SCAN+U single point with density of states, 2 runs (10 atoms, 6×6×6 k-mesh, 13×13×13 k-mesh for the density of states, spin-polarised): 66 to 86 s each on 16 vCPUs (AMD EPYC).", "Of these, the runs added for the analysis of the shells (methods run: r²SCAN+U) used 23 vCPU-minutes.", "Of these, the runs added for the analysis of the band edges (methods run: r²SCAN+U) used 18 vCPU-minutes.", "A calculation may also rest on runs that weren't added for it."]}}